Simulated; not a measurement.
{"formula": "SrCu(SeO3)2", "space_group": "C2/c", "property": "Bader charges", "method": {"name": "r²SCAN, with Bader's analysis of the density", "program": "our DFT code", "known_error": "In our tests on over 100 crystals, our DFT code's and VASP's mean charges of an element differed by 0.01 e in the median, and by about 0.3 e at most, in perchlorates, where our DFT code's match a calculation with all the electrons."}, "notes": ["A Bader charge is not an oxidation state: in a salt it's usually smaller, and in an alloy it also counts how the atoms share the space.", "Our own script averages the atoms' charges, and gives any maximum of the density on a bond between two like atoms of a non-metal or metalloid to those atoms.", "The remaining notes are on the crystal's structure and ground state.", "r²SCAN can choose the wrong magnetic order, or give one to a crystal that really has none."], "caution": "The crystal's structure or ground state is in some doubt; see the notes after the results.", "structure": {"cell": {"a": 8.009, "b": 5.135, "c": 14.913, "beta": 90.35}, "sites": [["Sr", "4e", 0, 0.0544, 0.25], ["Cu", "4a", 0, 0, 0], ["Se", "8f", 0.1461, 0.4969, 0.4071], ["O", "8f", 0.0249, 0.293, 0.0823], ["O", "8f", 0.0495, 0.2058, 0.8957], ["O", "8f", 0.1973, 0.4382, 0.3007]], "relaxed_in": "r²SCAN", "starting_structure": "a measured one from the Crystallography Open Database"}, "values": {"mean_charges_e": {"Sr": 1.71, "Cu": 1.17, "Se": 2.03, "O": -1.16}, "mean_basin_volumes_Å3": {"Sr": 17.4, "Cu": 11.1, "Se": 15.1, "O": 15.8}}, "ground_state": {"method": "r²SCAN", "program": "our DFT code", "energy_above_hull_meV_per_atom": 0, "magnetic_order": "antiferromagnetic"}, "notes_on_the_results": {"notes": ["The remaining notes are on the crystal's structure and ground state.", "Without a U, the gap in r²SCAN of a compound with moments on an open d shell can be several times too narrow."]}, "run_times": {"this_property": ["Our DFT code, r²SCAN single point with Bader charges (40 atoms, 64 k-points, spin-polarised): 49 s on 16 vCPUs (AMD EPYC)."]}}